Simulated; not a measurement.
{"reaction": "TeH(NEtMe) → TeH + NEtMe", "what": "Loss of NEtMe from (ethylmethylamido)hydridotellurium as a radical, in the gas", "ligands": {"NEtMe": "ethylmethylamido"}, "about": "Each species is calculated as one uncharged molecule in vacuum, in its lowest form found, whatever its form in a real solid, liquid or vapour. Molecules are chosen to fill series, and some have never been made.", "series": ["Loss of NEtMe from MH(NEtMe) as a radical, in the gas", "Loss of X from TeHX as a radical, in the gas", "Loss of NEtMe from Te(NEtMe)Z as a radical, in the gas"], "method": {"program": "The DFT code, in Gaussian basis sets, with all electrons and scalar relativity (X2C).", "structures": "Shapes, conformers and spins were searched with the learned potential OrbMol-v2. The lowest few of each spin were then relaxed in PBE0-D3(BJ), which also gave the harmonic vibrations. That used x2c-TZVPPall on C and H, and the energies' basis on other atoms.", "energies": "Single points on those structures, each with a search for lower electronic states, in x2c-TZVPPall (quadruple zeta from K on) with added diffuse functions, and with no counterpoise correction. Open shells are unrestricted, and so is a singlet where that lowers it. Each species has the spin that is lowest in ωB97M-V, which is the main method. ωB97M(2) is a double hybrid.", "CCSD(T)": "On restricted Hartree–Fock orbitals, in x2c-TZVPPall, plus MP2's change on going to x2c-QZVPPall with added diffuse functions. Hf to Hg instead have cc-pwCVTZ-PP and cc-pwCVQZ-PP, with core potentials. The valence is correlated, with any shells just under it, and the rest is frozen. It isn't extrapolated to a complete basis.", "thermal_terms": "An ideal gas at 1 bar, of rigid rotors with PBE0-D3(BJ)'s unscaled harmonic vibrations. The entropy of modes under about 100 cm⁻¹ is damped by Grimme's formula. Only one conformer counts, so entropies and free energies of floppy molecules are rough. All the methods share these terms, and the spin–orbit shift.", "charges_and_bond_orders": "Intrinsic charges and spin populations come from the DFT code's own form of intrinsic atomic orbitals, and bond orders are Wiberg–Mayer indices in similar orbitals.", "spin_orbit_coupling": "Its shift is that of self-consistent two-component PBE0, in a triple-zeta basis with spin–orbit core potentials on heavy atoms. A light degenerate radical has its first-order lowering instead, and a free F, Cl or Br atom has its hydride's shift plus that lowering (an atom's from the DFT code's built-in PBE atom)."}, "check_against_measurements": "This reaction counts as unchecked, as the check had too few cases like it. On 36 measured main-group bond enthalpies (nearly all to H, halogens or alkyls, and none of them to Ga or In), ωB97M-V is off by a mean of 10 kJ/mol (3.1%), and passes the marks that were set beforehand.", "check_of_the_search": "Of 139 random reactions that were searched again, with 2.5 times the effort and other random starts, 0 of 263 species and 2 of 32 saddles came out over 4 kJ/mol lower. The largest fall in a barrier was 41 kJ/mol (13%). The reaction enthalpies moved by a mean of 0.1 kJ/mol (0.04%). That leaves out 1 whose repeat hadn't ended.", "doubts": ["TeH has a degenerate ground state, whose spin–orbit lowering (about 22 kJ/mol to first order) is treated only roughly, and may be missed in part or wholly. Every method shares that error."], "products_less_reactants": {"enthalpy_at_298_K_kJ_per_mol": {"ωB97M-V": 159.7, "PBE0-D3(BJ)": 158.3, "r²SCAN-D4": 143.6, "ωB97M(2)": 174.0, "CCSD(T)": 171.4}, "agreement": "The 5 values agree on its sign. They span 30 kJ/mol, or 19% of ωB97M-V's.", "its_parts_kJ_per_mol": {"ωB97M-V electronic energy": 195.3, "spin–orbit shift": -24.2, "PBE0-D3(BJ) zero-point energy": -16.0, "heating to 298 K": 4.7}, "PBE0-D3(BJ)_entropy_at_298_K_J_per_mol_K": 161, "ωB97M-V_Gibbs_energy_at_1_bar_kJ_per_mol": {"298 K": 112, "500 K": 80, "700 K": 49}, "D3(BJ)_dispersion's_part_of_PBE0's_value_kJ_per_mol": 13.1}, "the_broken_bond_in_PBE0-D3(BJ)": {"ligand": "NEtMe", "distances_Å": {"Te–N": 2.022}, "bond_order": 0.92, "relaxed_force_constant_N_per_m": 245, "ligand's_intrinsic_charge_e": -0.25, "ligand's_Bader_charge_e": -0.41, "electronic_energy_to_part_the_unrelaxed_fragments_kJ_per_mol": 199, "their_relaxation_afterwards_kJ_per_mol": {"the rest": 0, "the ligand": -6}}, "ceilings_on_the_rate": {"method": "A rough ceiling, as no path was searched: the equilibrium constant, times the rate at which the two products would rejoin if every collision of hard spheres 5 Å across did so, and at most kT/h. A barrier to rejoining, a change of spin or the need to line up makes the real rate lower, perhaps by powers of ten. It's the forward rate alone, in the high-pressure limit, so a small molecule at a reactor's pressure can be far slower, and a surface far faster. The rates aren't checked against measurements, and an error of 10 kJ/mol changes one 8-fold at 300 °C. The methods share their entropies, whose error can be tenfold too, and isn't in the spread.", "200 °C": {"log10_of_the_rate_per_s": {"ωB97M-V": 0.5, "PBE0-D3(BJ)": 0.7, "r²SCAN-D4": 2.3, "ωB97M(2)": -1.1, "CCSD(T)": -0.8}, "spread_across_methods_in_powers_of_ten": 3.4, "in_ωB97M-V": {"set_by": "the products' parting", "ΔH_kJ_per_mol": 159, "log10_of_the_prefactor_of_exp(−ΔH/RT)_per_s": 18.1}}, "300 °C": {"log10_of_the_rate_per_s": {"ωB97M-V": 3.5, "PBE0-D3(BJ)": 3.6, "r²SCAN-D4": 5.0, "ωB97M(2)": 2.2, "CCSD(T)": 2.4}, "spread_across_methods_in_powers_of_ten": 2.8, "in_ωB97M-V": {"set_by": "the products' parting", "ΔH_kJ_per_mol": 159, "log10_of_the_prefactor_of_exp(−ΔH/RT)_per_s": 18.0}}, "400 °C": {"log10_of_the_rate_per_s": {"ωB97M-V": 5.6, "PBE0-D3(BJ)": 5.7, "r²SCAN-D4": 6.9, "ωB97M(2)": 4.5, "CCSD(T)": 4.7}, "spread_across_methods_in_powers_of_ten": 2.4, "in_ωB97M-V": {"set_by": "the products' parting", "ΔH_kJ_per_mol": 158, "log10_of_the_prefactor_of_exp(−ΔH/RT)_per_s": 17.9}}}, "species": [{"species": "TeH(NEtMe)", "name": "(ethylmethylamido)hydridotellurium", "formula": "C3H9NTe", "spin": "singlet", "starts_relaxed": {"by the learned potential": 32, "by DFT, until clearly higher": 2}, "in_PBE0-D3(BJ)": {"bonds_to_the_centre": [{"ligand": "H", "count": 1, "distances_Å": {"Te–H": 1.679}, "bond_order": 0.94, "relaxed_force_constant_N_per_m": 244, "ligand's_intrinsic_charge_e": -0.06}, {"ligand": "NEtMe", "count": 1, "distances_Å": {"Te–N": 2.022}, "bond_order": 0.92, "relaxed_force_constant_N_per_m": 245, "ligand's_intrinsic_charge_e": -0.25}], "angles_degrees": {"H–Te–N": [97]}, "centre's_charge_e": {"intrinsic": 0.31, "Bader": 0.66}, "dipole_moment_D": 1.01, "highest_filled_level_eV": -6.22, "orbital_gap_eV": 5.25, "zero_point_energy_kJ_per_mol": 306.5, "entropy_at_298_K_J_per_mol_K": 366, "strongest_harmonic_infrared_bands_[cm⁻¹,km/mol]": [[2041, 85], [2952, 51], [2966, 81], [3052, 60], [3132, 52]], "atoms_Å": "Te 0.000 0.000 0.000; H -0.039 -1.648 -0.320; C -2.254 1.120 -2.291; C -1.017 0.392 -2.764; N 0.150 0.613 -1.921; C 1.368 0.170 -2.571; H -2.588 0.750 -1.320; H -3.068 0.977 -3.004; H -2.057 2.190 -2.199; H -0.744 0.765 -3.758; H -1.231 -0.683 -2.886; H 1.376 -0.909 -2.791; H 1.480 0.706 -3.520; H 2.231 0.395 -1.945"}}, {"species": "TeH", "name": "tellurium monohydride", "formula": "HTe", "spin": "doublet", "⟨S²⟩_in_ωB97M-V": 0.753, "starts_relaxed": {"by the learned potential": 8, "by DFT, until clearly higher": 1}, "in_PBE0-D3(BJ)": {"bonds_to_the_centre": [{"ligand": "H", "count": 1, "distances_Å": {"Te–H": 1.659}, "bond_order": 1.0, "relaxed_force_constant_N_per_m": 273, "ligand's_intrinsic_charge_e": 0.0}], "centre's_charge_e": {"intrinsic": 0.0, "Bader": 0.21}, "centre's_intrinsic_spin_population": 1.03, "dipole_moment_D": 0.15, "highest_filled_level_eV": -6.45, "orbital_gap_eV": 2.22, "zero_point_energy_kJ_per_mol": 12.9, "entropy_at_298_K_J_per_mol_K": 213, "strongest_harmonic_infrared_bands_[cm⁻¹,km/mol]": [[2153, 36]], "atoms_Å": "Te 0.000 0.000 0.000; H -0.089 0.366 1.616"}}, {"species": "NEtMe", "name": "ethylmethylaminyl radical", "formula": "C3H8N", "smiles": "CC[N]C", "spin": "doublet", "⟨S²⟩_in_ωB97M-V": 0.754}], "run_times": ["search over shapes, conformers and spins, with the learned potential OrbMol-v2, 3 runs (2 to 14 atoms): 10 to 50 s each on 4 vCPUs (AMD EPYC, Intel Xeon).", "PBE0-D3(BJ) relaxations and vibrations, in the DFT code, 3 runs (2 to 14 atoms): 12 to 151 s each on 4 vCPUs (AMD EPYC).", "single points in four functionals, with PBE0's charges and bond orders, in the DFT code, 3 runs (2 to 14 atoms): 10 to 143 s each on 4 vCPUs (AMD EPYC).", "PBE0 single points without and with spin–orbit coupling, in the DFT code, 3 runs (2 to 14 atoms): 4 to 33 s each on 4 vCPUs (AMD EPYC).", "CCSD(T) in a triple-zeta basis, and MP2 in a quadruple-zeta one, in the DFT code (14 atoms): 67 s on 16 vCPUs (AMD EPYC).", "CCSD(T) in a triple-zeta basis, and MP2 in a quadruple-zeta one, in the DFT code (2 atoms): 5 s on 4 vCPUs (AMD EPYC).", "CCSD(T) in a triple-zeta basis, and MP2 in a quadruple-zeta one, in the DFT code (12 atoms): 94 s on 8 vCPUs (AMD EPYC).", "PBE0-D3(BJ) single points of the two unrelaxed fragments, in the DFT code (2 atoms): 6 s on 4 vCPUs (AMD EPYC)."]}